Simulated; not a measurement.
{"formula": "Gd4Zr3O12", "space_group": "P1", "property": "relaxed structure and formation energy", "method": {"name": "r²SCAN", "program": "dft", "known_error": "On oxides and halides in our tests, it missed measured formation enthalpies by 0.07 eV per atom and volumes by 1% on average. Its competing phases and elements may have used one too. Put on one zero, their energies agreed within 0.13 meV per atom in nine of ten, but about one magnetic run in fifty ended in another state."}, "notes": ["A learned potential took the relaxation's first steps, and DFT finished it. No distortion of lower symmetry was looked for, except any that an order of spins or orbitals brings, so the crystal may be unstable against one.", "The hull is built from a list of measured and predicted phases of these elements, in the same method. Most of those were relaxed by a learned potential and then loosely by DFT, which in a few left the potential's cell as it was.", "In our tests the cohesive energies of 22 transition metals missed by 0.4 eV per atom on average, and a compound carries its elements' errors in proportion.", "A label such as Gd1 counts that element's sites, in the structure's order.", "The formation energy is relative to ferromagnetic hcp Gd, ω-Zr (lower in r²SCAN than its usual form) and O₂ molecules.", "The gap in r²SCAN is typically 20 to 30% too narrow, by our tests.", "r²SCAN can choose the wrong magnetic order, or give one to a crystal that really has none."], "values": {"formation_energy_eV_per_atom": -3.758, "energy_above_hull_meV_per_atom": 10, "cohesive_energy_eV_per_atom": 7.3, "band_gap_eV": 4.45, "gap_is_direct": false, "least_direct_gap_eV": 4.56, "density_g_per_cm3": 7.1, "volume_Å3_per_atom": 13.48, "magnetic_order": "ferrimagnetic", "kind_of_order_is_decided_in_this_method": true, "net_moment_μB_per_formula_unit": 0.0, "dimensions_of_bonding": 3, "is_polar": true, "nearest_neighbours_Å": {"Zr–O": 2.06, "Gd–O": 2.24}, "neighbours": {"Gd1, Gd2 and Gd4": "7 O at 2.24 to 2.68 Å", "Gd3": "7 O (6 at 2.24 to 2.37 and 1 at 2.68 Å)", "Zr1": "7 O (6 at 2.09 to 2.23 and 1 at 2.57 Å)", "Zr2": "6 O at 2.07 to 2.14 Å [ZrO₆ octahedron, angles 77 to 101°]", "Zr3": "7 O at 2.06 to 2.38 Å", "O1": "2 Zr at 2.07 and 2.16 Å and 2 Gd at 2.36 and 2.68 Å", "O2, O6, O9, O10 and O12": "1 Zr at 2.06 to 2.23 Å and 3 Gd at 2.24 to 2.52 Å", "O3, O7 and O8": "2 Zr at 2.12 to 2.38 Å and 2 Gd at 2.24 to 2.53 Å", "O4": "2 Zr at 2.09 and 2.57 Å and 2 Gd at 2.28 and 2.30 Å", "O5": "3 Zr (1 at 2.14, 1 at 2.19 and 1 at 2.21 Å) and 1 Gd at 2.68 Å", "O11": "2 Zr at 2.09 and 2.27 Å and 2 Gd at 2.37 and 2.49 Å"}, "shortest_distances_of_other_pairs_Å": {"Gd–Gd": 3.53, "Zr–Zr": 3.53, "Gd–Zr": 3.54}, "lowest_mixture_of_other_formulas": [{"formula": "Gd2Zr2O7", "space_group": "Fd-3m", "share_of_atoms": 0.868, "formation_energy_eV_per_atom": -3.746, "structure_is_from": "the Materials Project"}, {"formula": "Gd2O3", "space_group": "Ia-3", "share_of_atoms": 0.132, "formation_energy_eV_per_atom": -3.722, "structure_is_from": "the Materials Project"}], "energy_above_that_mixture_meV_per_atom": -15}, "structure": {"cell": {"a": 6.436, "b": 6.451, "c": 6.45, "alpha": 98.64, "beta": 99.85, "gamma": 99.16}, "sites": [["Gd", "1a", 0, 0, 0], ["Gd", "1a", 0.0926, 0.558, 0.254], ["Gd", "1a", 0.5329, 0.3015, 0.1723], ["Gd", "1a", 0.6974, 0.8347, 0.4734], ["Zr", "1a", 0.2514, 0.0898, 0.5564], ["Zr", "1a", 0.3866, 0.6921, 0.8578], ["Zr", "1a", 0.7775, 0.3944, 0.7242], ["O", "1a", 0.0728, 0.6033, 0.895], ["O", "1a", 0.2147, 0.2568, 0.302], ["O", "1a", 0.322, 0.7774, 0.5518], ["O", "1a", 0.3385, 0.0048, 0.9349], ["O", "1a", 0.4441, 0.3763, 0.7714], ["O", "1a", 0.4631, 0.6404, 0.1716], ["O", "1a", 0.5698, 0.1387, 0.4783], ["O", "1a", 0.7074, 0.7452, 0.8079], ["O", "1a", 0.8141, 0.5067, 0.4468], ["O", "1a", 0.8194, 0.2851, 0.0212], ["O", "1a", 0.9794, 0.1396, 0.6794], ["O", "1a", 0.988, 0.8807, 0.3076]], "relaxed_in": "r²SCAN", "before_relaxation": {"source": "a guess, made by putting other elements into another crystal's structure, and relaxing or resizing it with learned potentials", "space_group": "P1", "cell": {"a": 6.43, "b": 6.452, "c": 6.456, "alpha": 98.79, "beta": 99.73, "gamma": 99.22}, "sites": [["Gd", "1a", 0, 0, 0], ["Gd", "1a", 0.0929, 0.5582, 0.2538], ["Gd", "1a", 0.5338, 0.3013, 0.1732], ["Gd", "1a", 0.6974, 0.8344, 0.474], ["Zr", "1a", 0.2506, 0.0904, 0.5545], ["Zr", "1a", 0.3869, 0.6924, 0.859], ["Zr", "1a", 0.7771, 0.3943, 0.7243], ["O", "1a", 0.0728, 0.6021, 0.8947], ["O", "1a", 0.2144, 0.2574, 0.3025], ["O", "1a", 0.3212, 0.778, 0.5531], ["O", "1a", 0.3402, 0.003, 0.9409], ["O", "1a", 0.4434, 0.3746, 0.7723], ["O", "1a", 0.4633, 0.6401, 0.1726], ["O", "1a", 0.5699, 0.1385, 0.4768], ["O", "1a", 0.7075, 0.7438, 0.8077], ["O", "1a", 0.8155, 0.5067, 0.4475], ["O", "1a", 0.8199, 0.2847, 0.0212], ["O", "1a", 0.9795, 0.1382, 0.6797], ["O", "1a", 0.9867, 0.8804, 0.3063]]}}, "notes_on_the_results": {"notes": ["Through their 7 O, Gd1, Gd3 and Gd4 each share edges with 4 Gd and 5 Zr, and corners with 2 Gd and 1 Zr. Through its 7 O, Gd2 shares edges with 6 Gd and 3 Zr, and corners with 3 Zr. Through their 7 O, Zr1 and Zr3 each share edges with 7 Gd and 2 Zr, and corners with 1 Gd and 2 Zr. Through its 6 O, Zr2 shares edges with 4 Gd and 2 Zr, and corners with 4 Gd and 2 Zr (Zr–O–Zr 133 to 139°).", "The crystal lies 10 meV per atom above another structure of this formula, one built by analogy with a form of Y₄Zr₃O₁₂, in space group P-1. That structure has a formation energy of −3.768 eV per atom and 13.7 Å³ per atom, and is listed with 19 atoms in its primitive cell. On its own mesh of k-points, that structure's gap is 4.5 eV in r²SCAN (a full calculation may find another magnetic order, and a gap that differs by about 1 eV).", "The relaxed crystal is itself among the listed phases, one built by analogy with a form of Y₄Zr₃O₁₂.", "Its opposed Gd moments are equal, as in an antiferromagnet, and it counts as ferrimagnetic only because no symmetry relates their sites.", "The band gap runs from the top of the valence bands at a point near k = (0, 0.25, −0.5) in the spin of the positive moments to the bottom of the conduction bands at the zone-boundary point k = (−0.5, 0.5, 0.5) in the other. The least direct gap within one spin lies at a point near k = (−0.59, 0.33, 0.29). Here k is in the reciprocal axes of the conventional cell."]}, "run_times": {"relaxation_and_ground_state": ["The learned potential PET-OMat, first guess at the structure, which DFT may not use (19 atoms): 17 s on 4 vCPUs (Intel Xeon).", "r²SCAN single point, 41 runs (spin-polarised): from 11 s (19 atoms, 48 k-points, light settings) to 1.8 min (38 atoms, 84 k-points) on 16 vCPUs, summing to 18 min.", "r²SCAN relaxation (19 atoms, 48 k-points, spin-polarised, 6 steps): 33 s on 16 vCPUs (AMD EPYC).", "r²SCAN single point with band energies, 3 runs (19 atoms, 168 k-points, spin-polarised): from 45 s (bands at 15 k-points) to 90 s (bands at 157 k-points) on 16 vCPUs (AMD EPYC), summing to 3.1 min.", "Together these used 5.9 vCPU-hours."]}}